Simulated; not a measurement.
{"formula": "TiMnRuRh", "space_group": "F-43m", "property": "magnetocrystalline anisotropy and orbital moments", "method": {"name": "r²SCAN with spin–orbit coupling, in the projected form, by second variation, summed by tetrahedra", "program": "dft", "known_error": "On 20 ferromagnetic metals in our tests, given their measured structures and orders, it had the measured easy direction for 16 and the anisotropy constant within a factor of two for 10, but another order can reverse its sign. r²SCAN has no unique form for spins that can tilt. On 60 random magnets with small cells, in the DFT code but with smearing, older PAW data and coarser k-meshes, the spin–orbit part in its multicollinear form, which we trust less, differed from the projected form's by a median of 21%, and had the other sign for 6. In the projected form, second variation came within 10% of self-consistent runs for 56 of the 58 of those that had both."}, "notes": ["In the calculated order, spins are opposed in half of the Mn–Mn pairs at 4.31 Å and in all at 6.10 Å. The real crystal's pattern can be another.", "The anisotropy is for 0 K, and includes the dipolar energy. We haven't tested the orbital moments against measurements.", "The remaining notes are on the crystal's structure and ground state.", "r²SCAN can give a metal moments that are too large, or that the real one lacks, and can choose the wrong order."], "caution": "Some of these results are doubtful; see the notes after them.", "values": {"anisotropy_constant_MJ_per_m3": -0.33, "anisotropy_energy_meV_per_magnetic_atom": -0.12, "easy_plane_at_right_angles_to": "[1 −1 1]", "direction_is_clear_of_the_k_point_error": true, "orbital_moments_μB": {"spins along [1 −1 1]": {"Ti": -0.005, "Mn": 0.017, "Ru": 0.006, "Rh": 0.017}, "spins along [110]": {"Ti": -0.001, "Mn": 0.019, "Ru": 0.002, "Rh": 0.012}}}, "structure": {"cell": {"a": 6.099}, "sites": [["Ti", "4a", 0, 0, 0], ["Mn", "4b", 0.5, 0.5, 0.5], ["Ru", "4c", 0.25, 0.25, 0.25], ["Rh", "4d", 0.75, 0.75, 0.75]], "relaxed_in": "r²SCAN", "starting_structure": "a calculated one from the Alexandria database"}, "ground_state": {"method": "r²SCAN", "program": "dft", "energy_above_hull_meV_per_atom": 56, "magnetic_order": "antiferromagnetic"}, "notes_on_the_results": {"notes": ["Spin–orbit coupling is added to the collinear state by second variation. In r²SCAN the spin moments within atomic spheres are Ti ±0.07, Mn ±3.83, Ru ±0.19, Rh ±0.24 μB.", "The spins lie in the plane at right angles to [1 −1 1]. Along [1 −1 1] they cost 0.116 meV per magnetic atom more, so K = −0.327 MJ/m³, to within about 0.050 from the k-points and how they are summed. The order has less symmetry than the crystal, and this is for the domain whose spins are reversed by the shortest step along [101] and kept by that along [011].", "In meV per magnetic atom, the energy along [110] less that along [1 −1 1] is made of +0.027 from spin–orbit coupling in second variation with smearing, −0.035 from removing the smearing and −0.108 from the dipolar fields between the atoms (without a sample's shape). Half the change in each element's spin–orbit energy is Ti −0.025, Mn +0.023, Ru +0.048, Rh −0.030. That splits what two elements cause together equally between them, and would add up to the first part if second order were exact. The shares leave out what removing the smearing adds, so they are at best a rough guide to which element causes the anisotropy.", "Orbital moments are means over a site's atoms, projected on orthogonalised (Löwdin) atomic orbitals, in second variation, and positive where parallel to the atom's spin.", "The elements' parts nearly cancel, so second variation may be far off a self-consistent result.", "The dipolar part is summed over the spin density of the run without spin–orbit coupling. It leaves out each atom's field on itself, taking an atom to be all the points that lie nearest to it.", "In its projected form, r²SCAN sees the spin density only along the direction that is being tested, so a tilt of the spins away from that direction has no exchange field.", "The finest k-mesh has 3,136 points. The directions' energies are summed on it by tetrahedra, which have no smearing but converge more slowly with the k-mesh. The density, the spin and orbital moments and the elements' shares have a Gaussian smearing of 0.1 eV. The PAW data and the cutoff, of 528 eV, are the defaults of the DFT code.", "The remaining notes are on the crystal's structure and ground state.", "In its magnetic order, a distortion strains the crystal by up to 0.3% and shifts atoms by up to 0.02 Å, which is averaged out in the structure that is given."]}, "run_times": {"this_property": ["r²SCAN single point (8 atoms, 392 k-points, spin-polarised): 16 s on 4 vCPUs (Intel Xeon).", "NumPy and SciPy, dipolar sum over the spin density: 2 s on 4 vCPUs (Intel Xeon).", "r²SCAN single point with force-theorem magnetic anisotropy, continued from the converged state, 2 runs (8 atoms, 392 k-points, spin-polarised): 62 s and 3.8 min (3,136-point k-mesh for the non-self-consistent bands) on 4 vCPUs (Intel Xeon).", "Together these used 21 vCPU-minutes."]}}